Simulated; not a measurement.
{"formula": "V4AuGa", "space_group": "Cmmm", "property": "Mössbauer parameters", "of": {"nucleus": "197Au"}, "method": {"name": "r²SCAN", "program": "dft", "known_error": "Those of linear gold(I) were 11 to 38% too small, and those of square-planar gold(III) up to 1.9 mm/s off, most of all where the measured one is near zero. These runs use the DFT code's usual PAW data, as the ground state did."}, "notes": ["The hyperfine field rests on the calculated magnetic order, leaves out its orbital and dipolar parts, which can be as large, and isn't given as a value. It has hardly been tested at this nucleus, and may be several times off.", "Spin–orbit coupling is left out, which can move the gradients at and beside Au. In our tests it moved some heavy elements' by next to nothing, and Bi's in Bi₂Se₃ by over half.", "The gradients are those of the magnetic state, whose order, uneven filling of the orbitals or slight distortion can give a site a gradient or an asymmetry that the structure's symmetry forbids.", "The line was fitted to shifts from −1.47 to +2.45 mm/s, so one outside that range may be further off.", "The remaining notes are on the crystal's structure and ground state.", "r²SCAN can give a metal moments that are too large, or that the real one lacks, and can choose the wrong order."], "caution": "The crystal's structure or ground state is in some doubt; see the notes after the results.", "structure": {"cell": {"a": 4.495, "b": 8.728, "c": 4.455}, "sites": [["V", "4i", 0, 0.3276, 0], ["V", "4j", 0, 0.181, 0.5], ["Au", "2a", 0, 0, 0], ["Ga", "2c", 0.5, 0, 0.5]], "relaxed_in": "r²SCAN", "starting_structure": "a calculated one from the Alexandria database"}, "values": {"sites": {"Au": {"isomer_shift_mm_per_s": null, "quadrupole_splitting_mm_per_s": -1.7, "Vzz_1e21_V_per_m2": -16.0, "asymmetry": 0.02, "Vzz_axis": "towards a neighbouring V", "contact_hyperfine_field_T": null}}}, "ground_state": {"method": "r²SCAN", "program": "dft", "energy_above_hull_meV_per_atom": 116, "magnetic_order": "antiferromagnetic"}, "notes_on_the_results": {"notes": ["The parameters are for atoms at rest. Velocities are for the γ ray of 77.3 keV. The splitting has the sign of eQVzz, for the ground level's tabulated quadrupole moment Q of +547 mb (Stone, IAEA, INDC(NDS)-0833, 2021).", "At Au the isomer shift comes out as +5.06 mm/s.", "At Au the calculation gives a contact hyperfine field of size 20.0 T.", "By Löwdin's projections in the DFT code, Au's d orbitals hold 9.48 electrons, and dxy + dx²−y² − (dxz + dyz)/2 − dz² is +0.04, with z along the axis of Vzz. These counts move charge from anions to cations, so they compare only between sites with like neighbours, and to about 0.03 electron. A positive imbalance makes Vzz more positive, but uneven p orbitals, which aren't counted, often outweigh it.", "The isomer shift is against a source in Pt, from the density at the nucleus by a straight line that is fitted to the measured shifts of 12 sites. It misses those by nearly a fifth of their range, so the shift isn't given as a value.", "The remaining notes are on the crystal's structure and ground state.", "In its magnetic order, a distortion strains the crystal by up to 0.2%, which is averaged out in the structure that is given."]}, "run_times": {"this_property": ["r²SCAN single point with electric field gradients (12 atoms, 1,080 k-points, spin-polarised): 53 s on 16 vCPUs (Intel Xeon).", "r²SCAN single point with electric field gradients on a coarser k-mesh as a check (12 atoms, 480 k-points, spin-polarised): 33 s on 16 vCPUs (Intel Xeon).", "r²SCAN single point (12 atoms, 576 k-points, spin-polarised): 76 s on 16 vCPUs (Intel Xeon).", "Together these used 43 vCPU-minutes."]}}